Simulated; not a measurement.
{"formula": "CaYMgAl", "space_group": "P4mm", "property": "plasma frequency and Fermi velocity", "method": {"name": "r²SCAN", "program": "The DFT code and BoltzTraP2 26.3.1", "known_error": "In our tests on 28 metals, its plasma frequencies missed the measured ones by 13% in the median and were mostly too high, most of all in the magnets Fe and FeSn, at 1.7 and 2.6 times the measured."}, "notes": ["BoltzTraP2 interpolated the bands from 455 irreducible k-points. The sums over the Fermi surface are at 300 K, without spin–orbit coupling. The plasma frequency is Drude's, unscreened. All electrons are taken to have one mean free path λ, which isn't calculated. Correlations that make electrons heavier are left out."], "structure": {"cell": {"a": 3.727, "c": 7.7}, "sites": [["Ca", "1a", 0, 0, 0], ["Y", "1a", 0, 0, 0.4676], ["Mg", "1b", 0.5, 0.5, 0.7259], ["Al", "1b", 0.5, 0.5, 0.2456]], "relaxed_in": "r²SCAN", "starting_structure": "a calculated one from the Alexandria database"}, "values": {"plasma_frequency_eV": 3.19, "rms_fermi_velocity_1e5_m_per_s": 3.95, "resistivity_times_mean_free_path_1e-16_ohm_m2": 21.2}, "ground_state": {"method": "r²SCAN", "program": "dft", "energy_above_hull_meV_per_atom": 74, "magnetic_order": "none"}, "notes_on_the_results": {"notes": ["On their own k-mesh, these sums have 0.67 states per eV and atom at the Fermi level.", "The resistivity times λ is 21.5 × 10⁻¹⁶ Ω m² in the ab plane and 20.6 along c, with a harmonic mean of 21.2."]}, "run_times": {"this_property": ["r²SCAN single point with band energies, 5 runs (4 atoms, 432 k-points): from 10 s (bands at 192 k-points) to 18 s (bands at 75 k-points) on 4 vCPUs, summing to 72 s.", "BoltzTraP2, band interpolation and Boltzmann transport, 3 runs (4 atoms, 4 bands): from 4 s (75 irreducible k-points) to 5 s (455 irreducible k-points) on 4 vCPUs (Intel Xeon), summing to 13 s.", "Together these used 5.7 vCPU-minutes."]}}